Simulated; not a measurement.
{"formula": "C8H5CuN7O2", "space_group": "P-1", "property": "band gap", "method": {"name": "HSE06, without phonons or spin–orbit coupling", "program": "dft", "known_error": "In our tests on nine magnetic oxides of copper, HSE06's gap was always wider than the measured one, by 1.4 eV on average."}, "notes": ["The least direct gap is taken within one spin.", "Excitations within a partly filled d shell can absorb light far below this gap.", "Coordinates of k are in the reciprocal axes of the conventional cell.", "The remaining notes are on the crystal's structure and ground state.", "r²SCAN makes azides too stable beside N₂. So an azide can seem stable though the real one would release energy by giving off N₂.", "r²SCAN+rVV10 can choose the wrong magnetic order, or give one to a crystal that really has none."], "caution": "The crystal's structure or ground state is in some doubt; see the notes after the results.", "structure": {"cell": {"a": 6.755, "b": 7.677, "c": 11.255, "alpha": 97.15, "beta": 106.22, "gamma": 113.14}, "sites": [["Cu", "1a", 0, 0, 0], ["Cu", "1d", 0.5, 0, 0], ["C", "2i", 0.0005, 0.1591, 0.3705], ["C", "2i", 0.0098, 0.3203, 0.5716], ["C", "2i", 0.1101, 0.7838, 0.5561], ["C", "2i", 0.1209, 0.9321, 0.7707], ["C", "2i", 0.2311, 0.1999, 0.428], ["C", "2i", 0.2421, 0.3661, 0.6257], ["C", "2i", 0.3001, 0.5416, 0.8456], ["C", "2i", 0.3536, 0.3039, 0.5556], ["O", "2i", 0.0209, 0.9988, 0.829], ["O", "2i", 0.3127, 0.9302, 0.8197], ["N", "2i", 0.2164, 0.88, 0.0418], ["N", "2i", 0.2377, 0.8215, 0.1369], ["N", "2i", 0.2568, 0.7641, 0.2265], ["N", "2i", 0.3337, 0.3125, 0.0888], ["N", "2i", 0.3706, 0.4855, 0.7535], ["N", "2i", 0.3963, 0.4191, 0.2025], ["N", "2i", 0.4825, 0.6682, 0.9446], ["H", "2i", 0.0752, 0.6316, 0.3728], ["H", "2i", 0.1224, 0.4901, 0.8377], ["H", "2i", 0.29, 0.8183, 0.6011], ["H", "2i", 0.3132, 0.1512, 0.3704], ["H", "2i", 0.4672, 0.6617, 0.3986]], "relaxed_in": "r²SCAN+rVV10", "starting_structure": "a measured one from the Crystallography Open Database"}, "values": {"band_gap_eV": 3.26, "gap_type": "between opposite spins", "valence_top_at": "zone-boundary point k = (0, 0.5, 0)", "conduction_bottom_at": "Γ", "least_direct_gap_eV": 3.56, "least_direct_gap_at": "zone-boundary point k = (0, 0.5, 0)", "sizes_of_the_largest_moments_within_atomic_spheres_μB": {"Cu": 0.73}}, "ground_state": {"method": "r²SCAN+rVV10", "program": "dft", "energy_above_hull_meV_per_atom": 350, "band_gap_eV": 1.37, "magnetic_order": "ferromagnetic", "kind_of_order_is_decided_in_this_method": false}, "notes_on_the_results": {"notes": ["The valence top is in the majority spin, and the conduction bottom in the other.", "The remaining notes are on the crystal's structure and ground state.", "Its volume ends 6% smaller than in the measured structure from which it began. The calculation leaves out thermal and zero-point expansion.", "The magnetic order is undecided, since the lowest states are too close to rank with confidence."]}, "run_times": {"this_property": ["HSE06 single point with band energies (46 atoms, 18 k-points, bands at 6 k-points, spin-polarised): 97 s on 16 vCPUs (AMD EPYC)."]}}